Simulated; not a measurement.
{"formula": "RbAgTc2O8", "space_group": "C2/m", "property": "refractive index and optical absorption", "method": {"name": "r²SCAN by independent particles, moved to HSE06's gap, without excitons, local fields, phonons or spin–orbit coupling", "program": "dft", "known_error": "In our tests on 54 crystals with direct gaps over 1.2 eV, it missed the refractive index measured below the gap by 3% on average, while Abbe numbers were about a quarter too high, and absorption near the edge was often only half the measured."}, "notes": ["The onsets share the error of HSE06's gap. In our tests on 25 oxides of early transition metals to which it gave 2 to 4 eV, HSE06 missed the measured gap, mostly an edge of absorption, by 0.4 eV on average, and was usually too wide.", "Coordinates of k are in the reciprocal axes of the conventional cell.", "The remaining notes are on the crystal's structure and ground state.", "r²SCAN puts Cu's and Ag's filled d levels too high, so such a compound's gap is typically 0.8 to 1.5 eV too narrow, and can close."], "caution": "The crystal's structure or ground state is in some doubt; see the notes after the results.", "values": {"refractive_index_at_long_wavelengths": 2.04, "electronic_permittivity": 4.16, "refractive_index_at_589_nm": 2.13, "refractive_index_at_589_nm_by_polarisation": {"nearly perpendicular to the ab plane": 2.02, "at 6° from a": 2.17, "along b": 2.2}, "birefringence_at_long_wavelengths": 0.126, "birefringence_at_589_nm": 0.185, "abbe_number": 14, "onset_of_direct_absorption_at_1_per_μm_eV": 3.34, "onset_above_band_gap_eV": 0.09, "onset_of_direct_absorption_at_10_per_μm_eV": 3.61, "direct_absorption_at_589_nm_per_μm": 0, "efficiency_of_an_ideal_solar_cell_0.5_μm_thick_by_direct_absorption_percent": 2.0}, "structure": {"cell": {"a": 10.53, "b": 5.789, "c": 7.222, "beta": 113.66}, "sites": [["Rb", "2a", 0, 0, 0], ["Ag", "2d", 0, 0.5, 0.5], ["Tc", "4i", 0.2149, 0, 0.6773], ["O", "4i", 0.1611, 0, 0.4201], ["O", "4i", 0.3924, 0, 0.7854], ["O", "8j", 0.1492, 0.2411, 0.7484]], "relaxed_in": "r²SCAN", "starting_structure": "a calculated one from the Alexandria database"}, "ground_state": {"method": "r²SCAN", "program": "dft", "energy_above_hull_meV_per_atom": 30, "magnetic_order": "none"}, "notes_on_the_results": {"notes": ["Every transition is moved up by 1.08 eV, which makes the least direct gap 3.29 eV, as in HSE06. The band gap in HSE06 is 3.25 eV, and without phonons nothing is absorbed between the two.", "The transition across r²SCAN's least direct gap, at the zone-boundary point k = (0.5, 0.5, −0.5), is forbidden or nearly so: its Kane energy 2|p|²/m is under 0.01 eV. The first transition at that point whose mean Kane energy is 1 eV or more lies 2.35 eV higher.", "Some polarisation reaches 1 per μm at 3.32 eV, and at 3.73 eV all of them do, a spread of 0.41 eV. The first polarisation lies at 17° from a and the last perpendicular to the ab plane, 75° apart.", "Up to 10 eV, the mean ε₂, smoothed by 0.1 eV, has 5 peaks, of which the lowest in energy and the most prominent are 3.4 at 3.8 eV, 7.1 at 5.7 eV, 4.6 at 7.9 eV and 6.7 at 9.1 eV.", "The remaining notes are on the crystal's structure and ground state.", "The crystal's relaxation moved far from the starting structure."]}, "run_times": {"this_property": ["HSE06 single point with band energies (12 atoms, 48 k-points, bands at 3 k-points): 25 s on 16 vCPUs (Intel Xeon).", "r²SCAN single point with independent-particle optics (12 atoms, 100 k-points, 105 bands, k·p interpolation between the k-points): 76 s on 4 vCPUs (Intel Xeon).", "r²SCAN single point with independent-particle optics (12 atoms, 100 k-points, 1 k-point for the optics, 29 empty bands): 27 s on 4 vCPUs (Intel Xeon).", "Together these used 14 vCPU-minutes."]}}